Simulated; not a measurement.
{"material": "amorphous SiO₂/largely crystalline HfO₂ with an oxide layer of 75% Lu and 25% Ga", "family": "dipole layers between amorphous silica and largely crystalline hafnia", "design": {"dopant": "Ga", "codopant": "Lu", "share": 75}, "added_cations_1e14_per_cm2": {"Ga": 1.81, "Lu": 5.44}, "method": "Learned potentials made this structure. NEP89 quenched the two films, and PET-MAD relaxed them, and then, with every mass set to 25 u, melted the middle of the stack at 5000 K, held it at 3200 K for 4.5 ps, cooled it to 1400 K in 9 ps and then to 100 K, and relaxed it. r²SCAN at 500 eV (PAW, Γ point, dipole correction) then relaxed it for up to 12 steps, towards 0.12 eV/Å. Atoms tagged 0 stayed where the potentials put them, and those tagged 2 moved as one body. The undoped stacks' and crystalline oxides' values were calculated beforehand in the DFT code, with the same PAW files. A threshold shift is the vacuum step of a blank, which is the same stack with a layer of HfO₂, less this stack's.", "check_against_measurements": "This method missed its check: for six elements, differences between mean shifts were 0.32 V off, where 0.25 was allowed and predicting no change gives 0.44. That supports a large change's direction, and not its size. The other quantities are unchecked. No measured shift was compared for Ga. No measured shift was compared for Lu.", "limits": "There is no silicon channel, gate metal or fixed charge, and the layer was put at the interface by hand. The potentials have no explicit long-range electrostatics. PET-MAD's energies favour large dipoles more than r²SCAN's do, so it probably exaggerates differences between layers. The slab's free faces can set its gap. The melt's height is fixed by an assumed volume for each oxide, which the added thickness mostly repeats.", "note": "This is one small glass. Its step scatters from glass to glass by 0.6 to 1.2 V, depending on the layer, so only the mean of many is a prediction. A state's shares are as the DFT code divides it among the atoms, and another division would give other shares.", "zero_of_the_shifts": "The blank only adds HfO₂ to HfO₂, which should shift nothing, yet its vacuum step lies 0.26 ± 0.05 V from that of the stack with no layer, for an unknown cause. So the zero of these shifts is unsure by about that much, and those from the blank were mostly more negative than the measured ones. This layer's mean shift is negative from the blank and positive from the stack with no layer, so the calculation doesn't show which way it moves a threshold.", "threshold_shift_of_all_cells_V": {"mean": -0.138, "standard_error": 0.07, "cells": 128, "mean_from_the_stack_with_no_layer": 0.127}, "r2SCAN": {"vacuum_step_hafnia_less_silica_eV": -0.748, "slab_gap_eV": 4.154, "highest_filled_state_shares": {"O": 0.93, "Si": 0.03, "Hf": 0.0, "Lu": 0.03, "Ga": 0.0}, "lowest_empty_state_shares": {"O": 0.39, "Si": 0.0, "Hf": 0.61, "Lu": 0.0, "Ga": 0.0}, "threshold_shift_V": -0.59, "largest_force_left_eV_per_angstrom": 0.078, "dopants": {"Ga": {"effective_coordination_number": 4.49, "oxygen_bond_angstrom": 1.906, "share_of_its_oxygens_on_Si": 0.2, "share_of_its_oxygens_on_Hf": 0.6}, "Lu": {"effective_coordination_number": 5.13, "oxygen_bond_angstrom": 2.211, "share_of_its_oxygens_on_Si": 0.68, "share_of_its_oxygens_on_Hf": 0.36}}, "Si_O_Si_bridges": 39, "oxygens_on_one_Si": 18, "O_O_bonds": 0}, "structure_from_the_learned_potentials": {"cell_angstrom": [10.5, 10.5, 29.0], "elements": "O Si O O O O Si O O O Si O O O Si O O Si O Si O Si O O O Si O Si Si O Si Si O O O O Si O O O O O Si O O O O O Si Si Si Si O O O O O O O O Si O O Si Si Si O O Si O Si O Hf O O O Hf Hf Hf O O O Hf Hf O O O Hf Hf O O Hf O O O O Hf O O Hf Hf Hf O O O O O O Hf O Hf O O O O O Hf O Hf Hf O Hf O Hf O O O O O O Hf O Hf O O O O O Hf Hf O O O O Lu O O Lu Lu Lu O O O Ga Lu O O O Ga O O Lu O O", "tags": "10101111011001011011101010001011110111000010000100101010010000010110110022222221112212211212111112211222112221112121212121212121221122121211121111111111111111111111", "positions_angstrom": [[3.997, 4.005, 18.108], [9.276, 6.598, 8.807], [1.275, 9.829, 10.091], [2.996, 5.014, 5.09], [5.358, 2.413, 10.219], [8.461, 10.396, 12.882], [8.992, 3.178, 11.595], [8.298, 5.141, 15.077], [1.563, 6.036, 6.821], [8.52, 6.519, 10.247], [9.762, 9.707, 13.561], [9.256, 2.443, 7.375], [2.486, 1.594, 8.815], [6.981, 2.142, 13.436], [8.118, 1.306, 7.264], [8.191, 1.865, 11.018], [0.432, 0.397, 13.747], [5.619, 5.34, 8.361], [3.34, 0.818, 11.097], [2.543, 0.214, 9.741], [5.87, 5.473, 9.959], [3.418, 9.474, 7.344], [6.246, 5.324, 16.692], [8.483, 7.932, 8.289], [3.378, 8.798, 17.676], [4.455, 5.193, 5.793], [5.246, 6.572, 5.431], [1.819, 4.564, 6.158], [5.412, 0.508, 15.436], [4.248, 5.209, 7.451], [0.536, 1.673, 14.744], [1.138, 4.026, 10.214], [3.531, 4.663, 15.621], [1.095, 5.573, 10.634], [0.328, 7.123, 8.754], [6.77, 6.111, 12.302], [7.057, 0.656, 12.866], [4.192, 2.771, 12.611], [0.644, 3.569, 8.662], [4.739, 2.2, 7.507], [10.146, 8.079, 6.38], [4.772, 8.794, 6.768], [7.253, 5.63, 10.844], [6.522, 4.073, 7.842], [7.016, 1.912, 6.23], [3.622, 9.763, 8.947], [6.17, 6.789, 7.889], [6.299, 0.397, 11.4], [5.922, 2.996, 6.751], [5.887, 7.631, 6.516], [6.774, 1.531, 10.233], [8.675, 8.676, 6.863], [1.501, 5.826, 13.7], [8.685, 10.321, 6.912], [0.026, 3.167, 11.073], [0.257, 4.085, 6.054], [2.465, 3.141, 6.679], [7.979, 4.226, 10.89], [2.119, 8.528, 7.197], [7.323, 1.287, 8.678], [10.026, 3.853, 7.508], [3.101, 0.407, 6.611], [5.366, 3.873, 5.491], [5.691, 6.94, 13.189], [0.922, 7.451, 7.26], [7.343, 6.21, 15.849], [2.689, 3.447, 10.595], [9.201, 5.213, 7.908], [3.917, 2.43, 11.084], [4.232, 6.178, 13.479], [3.167, 1.871, 7.359], [7.318, 8.254, 6.026], [9.69, 2.241, 22.38], [8.336, 9.245, 23.841], [3.085, 5.741, 23.851], [8.335, 5.74, 23.842], [9.703, 5.74, 22.374], [7.034, 3.988, 23.48], [9.703, 9.242, 22.372], [9.344, 9.301, 20.345], [5.599, 9.773, 16.472], [3.985, 2.221, 20.129], [1.788, 7.49, 23.48], [7.04, 7.491, 23.472], [1.625, 9.43, 19.573], [8.277, 0.505, 21.89], [5.886, 2.243, 23.908], [2.199, 4.692, 17.113], [8.644, 7.407, 19.771], [3.027, 3.983, 21.899], [6.396, 0.739, 18.99], [1.781, 0.493, 23.488], [9.302, 9.366, 15.077], [4.505, 9.469, 20.136], [9.195, 2.203, 20.134], [5.947, 1.879, 16.195], [5.508, 9.102, 18.354], [0.633, 2.241, 23.91], [5.556, 3.988, 22.096], [5.188, 2.224, 18.292], [8.302, 4.111, 19.689], [4.451, 5.741, 22.378], [0.307, 3.988, 22.097], [5.895, 5.746, 23.9], [3.611, 0.824, 17.894], [1.466, 3.09, 18.621], [3.039, 7.493, 21.896], [5.555, 0.495, 22.096], [4.439, 2.242, 22.387], [9.588, 2.137, 15.444], [3.032, 0.21, 19.787], [7.273, 5.973, 19.438], [5.896, 9.24, 23.902], [3.842, 0.58, 14.948], [5.566, 7.493, 22.084], [2.617, 8.367, 12.144], [7.034, 0.494, 23.479], [9.589, 5.636, 20.275], [4.45, 9.243, 22.38], [9.351, 8.99, 16.983], [3.077, 2.244, 23.868], [2.629, 10.044, 16.314], [8.278, 3.982, 21.891], [10.383, 2.4, 17.532], [0.644, 5.744, 23.904], [2.251, 6.635, 16.712], [3.084, 9.244, 23.852], [4.433, 5.445, 20.233], [0.307, 0.495, 22.097], [3.026, 0.505, 21.901], [2.924, 4.159, 19.874], [5.19, 7.167, 18.038], [1.782, 3.988, 23.487], [8.327, 2.243, 23.859], [10.295, 8.498, 12.662], [0.318, 7.492, 22.087], [10.112, 7.609, 18.388], [8.29, 7.493, 21.886], [8.312, 0.388, 19.663], [1.648, 7.746, 18.389], [7.552, 8.906, 18.653], [0.643, 9.238, 23.903], [6.394, 3.604, 19.1], [0.498, 4.107, 16.357], [0.924, 7.906, 11.005], [6.288, 6.966, 14.747], [9.385, 0.465, 17.904], [3.06, 4.176, 13.66], [7.666, 3.058, 15.105], [4.041, 9.866, 12.879], [1.952, 5.734, 19.025], [1.3, 1.239, 16.151], [3.232, 8.521, 14.83], [2.585, 7.269, 13.584], [10.356, 4.695, 14.391], [0.914, 9.052, 16.795], [9.106, 3.519, 13.16], [8.19, 7.353, 16.558], [5.639, 5.445, 18.719], [6.036, 10.46, 14.004], [1.267, 2.952, 14.051], [4.324, 6.776, 16.051], [8.844, 3.551, 17.851], [5.391, 8.353, 12.571]]}, "structure_after_r2SCAN": {"cell_angstrom": [10.5, 10.5, 29.0], "elements": "O Si O O O O Si O O O Si O O O Si O O Si O Si O Si O O O Si O Si Si O Si Si O O O O Si O O O O O Si O O O O O Si Si Si Si O O O O O O O O Si O O Si Si Si O O Si O Si O Hf O O O Hf Hf Hf O O O Hf Hf O O O Hf Hf O O Hf O O O O Hf O O Hf Hf Hf O O O O O O Hf O Hf O O O O O Hf O Hf Hf O Hf O Hf O O O O O O Hf O Hf O O O O O Hf Hf O O O O Lu O O Lu Lu Lu O O O Ga Lu O O O Ga O O Lu O O", "tags": "10101111011001011011101010001011110111000010000100101010010000010110110022222221112212211212111112211222112221112121212121212121221122121211121111111111111111111111", "positions_angstrom": [[4.114, 3.369, 17.904], [9.276, 6.598, 8.807], [1.264, 9.805, 10.044], [2.996, 5.014, 5.09], [5.416, 2.307, 10.176], [8.641, 10.193, 12.707], [9.114, 3.073, 11.471], [8.548, 4.871, 15.038], [1.563, 6.036, 6.821], [8.534, 6.483, 10.239], [9.884, 9.429, 13.407], [9.256, 2.443, 7.375], [2.486, 1.594, 8.815], [7.23, 1.91, 13.616], [8.118, 1.306, 7.264], [8.224, 1.748, 11.056], [0.604, 0.044, 13.611], [5.619, 5.34, 8.361], [3.38, 0.725, 11.059], [2.526, 0.199, 9.727], [5.924, 5.41, 9.952], [3.418, 9.474, 7.344], [6.6, 4.616, 16.575], [8.483, 7.932, 8.289], [3.519, 8.153, 17.368], [4.455, 5.193, 5.793], [5.246, 6.572, 5.431], [1.819, 4.564, 6.158], [5.595, 0.051, 15.337], [4.248, 5.209, 7.451], [0.688, 1.324, 14.605], [1.232, 3.936, 10.192], [3.688, 4.32, 15.479], [1.206, 5.49, 10.558], [0.328, 7.123, 8.754], [6.931, 5.731, 12.294], [7.272, 0.517, 12.861], [4.394, 2.537, 12.575], [0.644, 3.569, 8.662], [4.739, 2.2, 7.507], [10.146, 8.079, 6.38], [4.772, 8.794, 6.768], [7.36, 5.452, 10.774], [6.522, 4.073, 7.842], [7.016, 1.912, 6.23], [3.622, 9.763, 8.947], [6.17, 6.789, 7.889], [6.36, 0.301, 11.428], [5.922, 2.996, 6.751], [5.887, 7.631, 6.516], [6.821, 1.441, 10.249], [8.675, 8.676, 6.863], [1.636, 5.547, 13.517], [8.685, 10.321, 6.912], [0.163, 2.983, 10.984], [0.257, 4.085, 6.054], [2.465, 3.141, 6.679], [8.168, 4.088, 10.604], [2.119, 8.528, 7.197], [7.323, 1.287, 8.678], [10.026, 3.853, 7.508], [3.101, 0.407, 6.611], [5.366, 3.873, 5.491], [5.826, 6.569, 13.133], [0.922, 7.451, 7.26], [7.448, 5.79, 15.787], [2.794, 3.374, 10.646], [9.201, 5.213, 7.908], [4.007, 2.299, 11.059], [4.328, 5.864, 13.266], [3.167, 1.871, 7.359], [7.318, 8.254, 6.026], [9.857, 1.594, 22.17], [8.502, 8.598, 23.63], [3.252, 5.094, 23.64], [8.502, 5.094, 23.632], [9.87, 5.093, 22.163], [7.201, 3.342, 23.269], [9.87, 8.596, 22.161], [9.557, 8.676, 20.136], [5.77, 9.266, 16.311], [4.119, 1.608, 19.964], [1.955, 6.844, 23.27], [7.207, 6.845, 23.261], [1.754, 8.864, 19.333], [8.444, -0.142, 21.68], [6.052, 1.596, 23.698], [2.341, 4.178, 16.955], [8.802, 6.796, 19.55], [3.194, 3.337, 21.689], [6.526, 0.141, 18.851], [1.947, -0.154, 23.277], [9.401, 8.979, 14.883], [4.603, 8.831, 19.924], [9.372, 1.586, 19.907], [6.074, 1.384, 16.179], [5.637, 8.524, 18.171], [0.8, 1.594, 23.699], [5.723, 3.342, 21.885], [5.328, 1.628, 18.176], [8.44, 3.493, 19.496], [4.618, 5.095, 22.167], [0.474, 3.342, 21.887], [6.062, 5.1, 23.69], [3.754, 0.185, 17.733], [1.587, 2.534, 18.489], [3.206, 6.847, 21.686], [5.722, -0.152, 21.885], [4.606, 1.596, 22.176], [9.738, 1.722, 15.295], [3.153, -0.381, 19.62], [7.431, 5.355, 19.238], [6.063, 8.593, 23.691], [4.039, 0.125, 14.798], [5.733, 6.846, 21.873], [2.833, 8.182, 11.946], [7.2, -0.153, 23.268], [9.749, 5.0, 20.052], [4.617, 8.596, 22.169], [9.534, 8.525, 16.762], [3.243, 1.597, 23.658], [2.762, 9.575, 16.127], [8.444, 3.336, 21.681], [10.529, 1.844, 17.379], [0.81, 5.098, 23.694], [2.178, 6.107, 16.474], [3.251, 8.598, 23.641], [4.606, 4.816, 20.013], [0.474, -0.151, 21.886], [3.193, -0.142, 21.69], [3.07, 3.56, 19.68], [5.366, 6.565, 17.769], [1.949, 3.342, 23.276], [8.494, 1.596, 23.649], [10.416, 8.22, 12.51], [0.484, 6.845, 21.877], [10.237, 7.035, 18.131], [8.457, 6.847, 21.676], [8.435, -0.259, 19.5], [1.752, 7.181, 18.173], [7.587, 8.32, 18.708], [0.81, 8.592, 23.692], [6.534, 3.0, 18.958], [0.612, 3.617, 16.277], [1.076, 7.797, 10.871], [6.309, 6.461, 14.724], [9.482, -0.117, 17.714], [3.172, 3.9, 13.527], [7.789, 2.807, 15.419], [4.346, 9.634, 12.671], [2.156, 5.204, 18.827], [1.459, 0.819, 15.997], [3.297, 8.126, 14.662], [2.72, 6.982, 13.308], [10.519, 4.405, 14.307], [1.052, 8.588, 16.592], [9.232, 3.456, 12.996], [8.15, 7.026, 16.502], [5.806, 4.85, 18.479], [6.292, 10.151, 13.91], [1.411, 2.612, 13.926], [4.25, 6.483, 15.887], [8.883, 2.911, 17.599], [5.611, 8.013, 12.546]]}, "run_times": ["melt and quench of 2 cells with the learned potential PET-MAD, 64 runs (164 atoms): 2,304 to 6,166 s each on 4 vCPUs (AMD EPYC, Intel Xeon).", "r²SCAN relaxation, 128 runs (164 atoms): 111 to 1,505 s each on 16 vCPUs (AMD EPYC, Intel Xeon).", "HSE06 single point, 4 runs (164 atoms): 470 to 1,416 s each on 16 vCPUs (AMD EPYC, Intel Xeon)."]}